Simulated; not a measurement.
{"property": "binding energies and charge levels of a defect pair", "host": "zinc-blende GaAs", "formula": "GaAs", "space_group": "F-43m", "defect": "Ga on a site of As next to an interstitial Li", "symbol": "Ga_As–Li_i", "method": "The defects' values and the gaps are calculated by DFT, and not measured. The main ones are the hybrid HSE06's, with r²SCAN's beside them where those were obtained. The program is the DFT code, a plane-wave PAW code, at 420 eV, with one mean-value k-point in each supercell. In every functional the cell is held at r²SCAN's lattice, and the host's sites and the distances between them are r²SCAN's. At each charge r²SCAN relaxed many starts in the small cell (sites, bonds made or broken, spins and random moves), and the best of those in the main cell. HSE06 then relaxed the best few at the charges that might be stable, with further starts where a carrier might settle on one atom. In the main cell the lowest states' energies add r²SCAN's change from that k-point to a 2×2×2 mesh. Charged cells have Kumagai and Oba's correction (Phys. Rev. B 89, 195205), by our own code, with the static permittivity. Band edges are the perfect crystal's in the same functional, a hybrid's from a coarse mesh plus r²SCAN's change to a fine one, and they aren't shifted to the measured gap. As a check of the size, r²SCAN's lowest structures were relaxed again in the large cell. There is no spin–orbit coupling, dispersion term or vibrational energy. Each run's spin is collinear and fixed. Open shells with no net spin were tried only on dangling bonds in a covalent crystal, or where some moments had turned over by themselves. Holes on separate anions were mostly tried only with parallel spins, so their net spin is undecided.", "known_error": "Against 60 measured levels of pairs, most of them in Si and none a deep one in an oxide, this method's HSE06 missed by 0.09 eV on average and by at most 0.42, so close levels or spins may be in the wrong order, and 14 of the 60 came out metastable or at or beyond a band's edge. Against 18 measured binding energies HSE06 missed by 0.21 eV on average and by at most 0.74, nearly always binding too strongly. Other functionals' values weren't checked against measurements. Levels in wide-gap oxides and nitrides are probably less sure, since they move with the share of exact exchange. The large cell moved about 95% of r²SCAN's levels and bindings by 0.09 eV or less, though it tends to move a layered host's further. Searching 61 defects again, with three times the random moves, found a lower state in HSE06 for 5 of them, by 0.2 to 0.5 eV, and at 7 of 183 stable charges.", "definitions": "The two parts are nearest neighbours of their kinds of site, and an interstitial lies beside its partner or on an atom beside it. A binding energy is the separate parts' energy less the pair's, so it's positive where they attract. At a fixed charge the parts share it in the cheapest way that their counted states allow, which may leave a hole (h⁺) or an electron (e⁻) to the crystal. At a given Fermi level each has its own stable charge, and electrons come and go at that level. A neutral defect is the lowest of its neutral state and its charged ones with their carriers given to the crystal, at the band's edge or self-trapped. Each charge has the lowest sites, shape and spin that were found for it, so a level may join states on unlike sites. Levels are thermodynamic. Stable charges, structures and unlabelled values are HSE06's. A level at or just beyond an edge is of a localised state, and may lie inside the real gap, above all where HSE06's is too narrow. Another functional's values are for the same charges, from its own valence band, and may lie outside its own gap. They're left out where no such state was obtained in it, or its lowest isn't counted. A state isn't counted if a carrier has over 30% of its weight spread on the far half of the atoms, so shallow, hydrogen-like levels are missing, and such a donor or acceptor shows as charged across the gap. Nor is one in which the host breaks down at an extreme charge, by joining its anions with more holes than the parts bring or by further atoms leaving their sites, though most that have a milder charge's shape do count, as do most pairs with v_O at +2. Such states weren't searched in full. A state's energy is its cell's less the perfect cell's, with its electrons exchanged at the valence band's top and no reservoir for its atoms. Its nearest atoms are in Å from its middle. An atom's moment is the spin in its share of the cell, which can be a neighbour's dangling bond's. A small v is a vacancy.", "notes_with_values_in_HSE06_unless_they_name_another_method": ["Some of these results are doubtful; see the notes after them."], "band_gap_eV": {"HSE06": 1.35, "r2SCAN": 0.96}, "binding_energies": {"at_fixed_charge": [{"reaction": "Ga_As(0) + Li_i(+1) → Ga_As–Li_i(+1)", "binding_eV": {"HSE06": 0.26, "r2SCAN": 0.28, "r2SCAN_in_the_large_cell": 0.28}}, {"reaction": "Ga_As(-1) + Li_i(+1) → Ga_As–Li_i(0)", "binding_eV": {"HSE06": 0.55, "r2SCAN": 0.55, "r2SCAN_in_the_large_cell": 0.54}}, {"reaction": "Ga_As(-2) + Li_i(+1) → Ga_As–Li_i(-1)", "binding_eV": {"HSE06": 0.88, "r2SCAN": 0.85, "r2SCAN_in_the_large_cell": 0.84}}], "by_fermi_level_in_HSE06": [{"fermi_level": "the valence band's top", "reaction": "Ga_As(+1) + Li_i(+1) + e⁻ → Ga_As–Li_i(+1)", "binding_eV": {"HSE06": 0.07}}, {"fermi_level": "mid-gap", "reaction": "Ga_As(-1) + Li_i(+1) + e⁻ → Ga_As–Li_i(-1)", "binding_eV": {"HSE06": 0.84}}, {"fermi_level": "the conduction band's bottom", "reaction": "Ga_As(-2) + Li_i(+1) → Ga_As–Li_i(-1)", "binding_eV": {"HSE06": 0.88}}], "between_neutral_defects_in_HSE06": {"binding_eV": {"HSE06": 1.47}, "with_their_carriers_in_the_crystal": ["Li_i(+1)"]}}, "stable_charges_in_HSE06": [1, 0, -1], "charge_transition_levels": [{"transition": "(+1/0)", "above_valence_band_eV": {"HSE06": 0.15, "r2SCAN": 0.0, "r2SCAN_in_the_large_cell": -0.03}, "below_conduction_band_in_HSE06_eV": 1.2}, {"transition": "(0/-1)", "above_valence_band_eV": {"HSE06": 0.39, "r2SCAN": 0.23, "r2SCAN_in_the_large_cell": 0.24}, "below_conduction_band_in_HSE06_eV": 0.96}], "parts_alone": {"Ga_As": {"stable_charges_in_HSE06": [1, 0, -1, -2], "charge_transition_levels": [{"transition": "(+1/0)", "above_valence_band_eV": {"HSE06": 0.2, "r2SCAN": 0.0, "r2SCAN_in_the_large_cell": 0.04}, "below_conduction_band_in_HSE06_eV": 1.15}, {"transition": "(0/-1)", "above_valence_band_eV": {"HSE06": 0.44, "r2SCAN": 0.26, "r2SCAN_in_the_large_cell": 0.23}, "below_conduction_band_in_HSE06_eV": 0.91}, {"transition": "(-1/-2)", "above_valence_band_eV": {"HSE06": 0.71, "r2SCAN": 0.53, "r2SCAN_in_the_large_cell": 0.54}, "below_conduction_band_in_HSE06_eV": 0.63}]}, "Li_i": {"stable_charges_in_HSE06": [1], "charge_transition_levels": []}}, "states": [{"method": "HSE06, with r²SCAN's change to the finer mesh in its energy", "charge": 3, "stable_for_fermi_levels_eV": null, "net_spin_μB": 0, "structure": "One Ga lies on a 4-fold site of As, with 4 Ga at 2.38 to 2.77 Å and 1 Li at 2.63 Å. One Li lies between the sites, with 3 As at 2.55 to 2.56 Å and 7 Ga at 2.63 to 2.97 Å. Those two atoms are 2.63 Å apart.", "energy_eV": {"HSE06": 871.082}, "of_which_Kumagai_Oba_correction_eV": 0.679}, {"method": "HSE06, with r²SCAN's change to the finer mesh in its energy", "charge": 2, "stable_for_fermi_levels_eV": null, "net_spin_μB": 1, "structure": "One Ga lies on a 4-fold site of As, with 4 Ga at 2.38 to 3.02 Å and 1 Li at 2.61 Å. One Li lies between the sites, with 3 As at 2.54 to 2.56 Å and 7 Ga at 2.61 to 3.03 Å. Those two atoms are 2.61 Å apart. Its largest moments, in μB, are 0.21 on Ga, 0.11 on Ga and 0.11 on Ga.", "energy_eV": {"HSE06": 870.718}, "of_which_Kumagai_Oba_correction_eV": 0.313}, {"method": "HSE06, with r²SCAN's change to the finer mesh in its energy", "charge": 1, "stable_for_fermi_levels_eV": [0.0, 0.15], "net_spin_μB": 0, "structure": "One Ga lies on a 4-fold site of As, with 3 Ga at 2.38 to 2.45 Å and 1 Li at 2.56 Å. One Li lies between the sites, with 3 As at 2.54 to 2.57 Å and 7 Ga at 2.56 to 3.05 Å. Those two atoms are 2.56 Å apart.", "energy_eV": {"HSE06": 870.567}, "of_which_Kumagai_Oba_correction_eV": 0.081, "nearest_atoms": ["Ga 0.77 -0.67 0.77", "Li -0.77 0.67 -0.77", "Ga 2.03 -2.24 2.03", "Ga -0.94 0.59 1.99", "Ga 1.99 0.59 -0.94", "As 0.61 2.14 -2.32", "As -2.32 2.14 0.61", "As -2.30 -0.71 -2.31", "Ga -0.85 3.55 -0.85", "Ga -0.81 0.70 -3.75", "Ga -3.75 0.70 -0.81", "Ga -1.05 -2.36 -1.05"], "next_state_found": {"method": "HSE06, with r²SCAN's change to the finer mesh in its energy", "higher_by_eV": {"HSE06": 0.01}, "net_spin_μB": 2, "structure": "One Ga lies on a 4-fold site of As, with 4 Ga at 2.37 to 2.57 Å and 1 Li at 2.55 Å. One Li lies between the sites, with 3 As at 2.54 Å and 7 Ga at 2.55 to 2.94 Å. Those two atoms are 2.55 Å apart. Its largest moments, in μB, are 0.43 on Ga, 0.17 on Ga, 0.17 on Ga and 0.17 on Ga."}}, {"method": "HSE06, with r²SCAN's change to the finer mesh in its energy", "charge": 0, "stable_for_fermi_levels_eV": [0.15, 0.39], "net_spin_μB": 1, "structure": "One Li lies between the sites, with 7 Ga at 2.49 to 2.97 Å and 3 As at 2.54 to 2.55 Å. One Ga lies on a 4-fold site of As, with 4 Ga at 2.36 to 2.53 Å and 1 Li at 2.49 Å. Those two atoms are 2.49 Å apart. Its largest moments, in μB, are 0.21 on Ga, 0.14 on Ga and 0.12 on Ga.", "energy_eV": {"HSE06": 870.715}, "of_which_Kumagai_Oba_correction_eV": 0, "nearest_atoms": ["Li -0.73 -0.71 0.71", "Ga 0.73 0.71 -0.71", "Ga 2.05 2.10 -2.09", "Ga 2.04 -0.73 0.74", "Ga -0.86 -0.69 -2.06", "Ga -0.86 2.07 0.71", "As 0.66 -2.22 2.22", "As -2.27 -2.21 -0.66", "As -2.26 0.66 2.22", "Ga -0.80 -3.63 0.78", "Ga -0.80 -0.78 3.64", "Ga -3.69 -0.77 0.77"], "next_state_found": {"method": "HSE06, with r²SCAN's change to the finer mesh in its energy", "higher_by_eV": {"HSE06": 0.16}, "net_spin_μB": 1, "structure": "One Ga lies on a 4-fold site of As, with 4 Ga at 2.42 to 2.49 Å and 1 Li at 2.71 Å. One Li lies between the sites, with 5 Ga at 2.54 to 2.71 Å and 5 As at 2.83 to 2.89 Å. Those two atoms are 2.71 Å apart. Its largest moments, in μB, are 0.23 on Ga, 0.16 on Ga and 0.12 on Ga."}}, {"method": "HSE06, with r²SCAN's change to the finer mesh in its energy", "charge": -1, "stable_for_fermi_levels_eV": [0.39, 1.35], "net_spin_μB": 0, "structure": "One Ga lies on a 4-fold site of As, with 4 Ga at 2.35 to 2.42 Å and 1 Li at 2.43 Å. One Li lies between the sites, with 7 Ga at 2.43 to 2.94 Å and 3 As at 2.55 to 2.56 Å. Those two atoms are 2.43 Å apart.", "energy_eV": {"HSE06": 871.1}, "of_which_Kumagai_Oba_correction_eV": 0.086, "nearest_atoms": ["Ga -0.70 -0.70 -0.70", "Li 0.70 0.70 0.70", "Ga -2.06 -2.07 -2.06", "Ga -2.04 0.71 0.73", "Ga 0.73 0.71 -2.04", "Ga 0.72 -2.05 0.72", "As -0.67 2.22 2.23", "As 2.23 2.22 -0.67", "As 2.23 -0.68 2.23", "Ga 0.79 3.63 0.79", "Ga 0.79 0.78 3.64", "Ga 3.64 0.78 0.79"], "next_state_found": {"method": "HSE06, with r²SCAN's change to the finer mesh in its energy", "higher_by_eV": {"HSE06": 0.23}, "net_spin_μB": 0, "structure": "One Ga lies on a 4-fold site of As, with 4 Ga at 2.38 to 2.41 Å and 1 Li at 2.72 Å. One Li lies between the sites, with 5 Ga at 2.52 to 2.72 Å and 5 As at 2.83 to 2.92 Å. Those two atoms are 2.72 Å apart."}}], "search": {"charges_tried": [-3, -2, -1, 0, 1, 2, 3, 4, 5], "r2SCAN_relaxations_in_the_small_cell": 515, "r2SCAN_relaxations_in_the_main_cell": 48, "HSE06_relaxations": 17}, "host_crystal": {"lattice": "relaxed in r²SCAN", "primitive_cell_Å": ["2.8335 -2.8335 0.0000", "-2.8335 0.0000 -2.8333", "2.8335 2.8335 0.0000"], "atoms_Å": ["Ga 0.0000 0.0000 0.0000", "As 1.4167 -1.4167 -1.4167"], "static_permittivity_in_r2SCAN_xx_yy_zz": [13.6, 13.6, 13.6], "supercells": {"small": {"atoms": 64, "nearest_image_Å": 11.3}, "main": {"atoms": 216, "nearest_image_Å": 17.0, "matrix": [[3, 6, 3], [3, 0, 3], [3, 0, -3]], "k_point": [0.23, -0.23, -0.25]}, "large": {"atoms": 440, "nearest_image_Å": 23.7}}}, "notes_on_the_results": {"notes_with_values_in_HSE06_unless_they_name_another_method": ["Ga_As–Li_i(+1) has another spin within 0.1 eV, so its spin is undecided.", "Ga_As(+1) has another spin within 0.1 eV, so its spin is undecided.", "Ga_As(0) has another spin within 0.1 eV, so its spin is undecided."]}, "run_times": ["search of many r²SCAN relaxations, four at a time, in the small cell, 13 runs (64 to 65 atoms): 1,188 to 2,834 s each on 16 vCPUs (AMD EPYC).", "r²SCAN relaxation, in the main cell: 72 s on 32 vCPUs (AMD EPYC).", "r²SCAN relaxation, in the main cell, 48 runs: 7 to 17 s each on one H100.", "HSE06 band edges, in the primitive cell (2 atoms): 15 s on 32 vCPUs (AMD EPYC).", "r²SCAN band edges, in the primitive cell, 2 runs (2 atoms): 6 to 25 s each on 32 vCPUs (AMD EPYC).", "HSE06 relaxation, in the main cell, 18 runs: 16 to 154 s each on one H100.", "r²SCAN single point, in the main cell on 2×2×2 k-points: 273 s on 32 vCPUs (AMD EPYC).", "r²SCAN single point, in the main cell on 2×2×2 k-points, 29 runs: 10 to 22 s each on one H100.", "r²SCAN single point, in the main cell, 12 runs: 5 to 9 s each on one H100.", "r²SCAN relaxation, in the large cell, 5 runs: 14 to 60 s each on one H100."]}